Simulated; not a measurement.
{"material": "amorphous SiO₂/largely crystalline HfO₂ with an oxide layer of 75% Ba and 25% Nb", "family": "dipole layers between amorphous silica and largely crystalline hafnia", "design": {"dopant": "Nb", "codopant": "Ba", "share": 75}, "added_cations_1e14_per_cm2": {"Ba": 5.44, "Nb": 1.81}, "method": "Learned potentials made this structure. NEP89 quenched the two films, and PET-MAD relaxed them, and then, with every mass set to 25 u, melted the middle of the stack at 5000 K, held it at 3200 K for 4.5 ps, cooled it to 1400 K in 9 ps and then to 100 K, and relaxed it. r²SCAN at 500 eV (PAW, Γ point, dipole correction) then relaxed it for up to 12 steps, towards 0.12 eV/Å. Atoms tagged 0 stayed where the potentials put them, and those tagged 2 moved as one body. The undoped stacks' and crystalline oxides' values were calculated beforehand in the DFT code, with the same PAW files. A threshold shift is the vacuum step of a blank, which is the same stack with a layer of HfO₂, less this stack's.", "check_against_measurements": "This method missed its check: for six elements, differences between mean shifts were 0.32 V off, where 0.25 was allowed and predicting no change gives 0.44. That supports a large change's direction, and not its size. The other quantities are unchecked. No measured shift was compared for Ba. No measured shift was compared for Nb.", "limits": "There is no silicon channel, gate metal or fixed charge, and the layer was put at the interface by hand. The potentials have no explicit long-range electrostatics. PET-MAD's energies favour large dipoles more than r²SCAN's do, so it probably exaggerates differences between layers. The slab's free faces can set its gap. The melt's height is fixed by an assumed volume for each oxide, which the added thickness mostly repeats.", "note": "This is one small glass. Its step scatters from glass to glass by 0.6 to 1.2 V, depending on the layer, so only the mean of many is a prediction. A state's shares are as the DFT code divides it among the atoms, and another division would give other shares.", "zero_of_the_shifts": "The blank only adds HfO₂ to HfO₂, which should shift nothing, yet its vacuum step lies 0.26 ± 0.05 V from that of the stack with no layer, for an unknown cause. So the zero of these shifts is unsure by about that much, and those from the blank were mostly more negative than the measured ones.", "threshold_shift_of_all_cells_V": {"mean": -1.18, "standard_error": 0.075, "cells": 127, "mean_from_the_stack_with_no_layer": -0.92}, "r2SCAN": {"vacuum_step_hafnia_less_silica_eV": -0.223, "slab_gap_eV": 3.866, "highest_filled_state_shares": {"O": 0.91, "Si": 0.0, "Hf": 0.03, "Nb": 0.0, "Ba": 0.05}, "lowest_empty_state_shares": {"O": 0.4, "Si": 0.01, "Hf": 0.03, "Nb": 0.52, "Ba": 0.05}, "threshold_shift_V": -1.437, "largest_force_left_eV_per_angstrom": 0.116, "dopants": {"Ba": {"effective_coordination_number": 4.63, "oxygen_bond_angstrom": 2.661, "share_of_its_oxygens_on_Si": 0.3, "share_of_its_oxygens_on_Hf": 0.57}, "Nb": {"effective_coordination_number": 4.75, "oxygen_bond_angstrom": 1.932, "share_of_its_oxygens_on_Si": 0.0, "share_of_its_oxygens_on_Hf": 0.67}}, "Si_O_Si_bridges": 46, "oxygens_on_one_Si": 4, "O_O_bonds": 0}, "structure_from_the_learned_potentials": {"cell_angstrom": [10.5, 10.5, 30.0], "elements": "O O O O O O Si O O O O Si O Si O O O O O O Si Si O O O Si O O Si Si O O Si O O O Si Si O O O Si O Si O Si O O O O O Si Si Si O O Si Si O Si O Si O Si O O O Si O O O Si O Hf Hf O O Hf O Hf Hf O O Hf O O Hf O O O O O Hf Hf Hf O O O O O O Hf O Hf O O O Hf O Hf O Hf Hf Hf O O Hf O O O O O O Hf O O O O O O O O Hf O O O Hf Hf O O Hf Hf O O Nb O O Ba O Ba O Ba O Nb O Ba O O O Ba O O Ba", "tags": "0111001010010010101010111001010000101100101101000110011100100100110111011222112211222222211111112221222212221112211111212111122211211221212221111111111111111111111", "positions_angstrom": [[5.513, 0.102, 5.711], [9.648, 0.494, 9.878], [3.253, 5.787, 12.961], [6.166, 7.193, 10.612], [1.048, 9.253, 6.475], [4.401, 6.578, 8.6], [4.307, 3.784, 9.796], [0.268, 1.223, 5.67], [6.282, 1.596, 12.553], [9.171, 1.807, 7.656], [7.974, 6.078, 5.542], [5.064, 2.742, 12.518], [6.774, 4.021, 6.52], [9.333, 6.546, 8.284], [8.235, 0.034, 12.026], [2.059, 8.61, 8.788], [9.988, 8.688, 11.24], [5.366, 3.629, 8.602], [9.286, 6.587, 9.908], [2.837, 3.448, 9.162], [5.099, 7.702, 9.519], [8.251, 4.642, 6.321], [4.615, 5.481, 15.159], [8.0, 7.472, 12.28], [5.605, 4.293, 12.859], [6.03, 10.327, 8.725], [4.247, 4.987, 6.557], [6.346, 0.25, 10.23], [10.263, 1.562, 8.809], [2.435, 8.445, 10.35], [8.074, 7.434, 7.729], [4.642, 2.486, 6.303], [9.298, 1.867, 6.036], [9.106, 3.44, 5.599], [0.132, 0.586, 12.344], [2.879, 0.58, 6.21], [6.664, 0.208, 11.812], [2.684, 5.596, 11.449], [4.71, 0.629, 8.185], [7.489, 8.835, 5.615], [1.985, 9.674, 11.251], [4.408, 0.924, 6.595], [2.008, 6.965, 10.9], [1.772, 0.453, 12.247], [7.22, 0.104, 7.672], [4.775, 5.532, 13.576], [5.75, 8.758, 8.488], [9.016, 5.047, 7.71], [2.831, 7.26, 6.654], [4.735, 2.731, 10.924], [10.093, 6.064, 12.399], [1.318, 0.357, 6.591], [1.547, 7.996, 7.381], [1.753, 3.03, 10.347], [1.647, 4.337, 11.336], [0.279, 2.848, 9.664], [7.268, 7.373, 6.296], [4.265, 6.544, 6.978], [6.011, 9.318, 12.414], [5.257, 3.793, 6.989], [1.049, 0.831, 8.127], [6.44, 7.742, 12.119], [5.643, 7.14, 6.335], [7.098, 10.354, 6.06], [4.024, 5.18, 10.606], [4.044, 8.49, 10.44], [0.276, 7.023, 7.664], [9.66, 10.272, 11.332], [9.408, 2.262, 15.204], [2.126, 1.76, 11.284], [8.124, 0.929, 5.398], [9.415, 7.152, 11.47], [2.042, 3.591, 17.096], [0.477, 1.933, 24.171], [0.478, 7.188, 24.169], [5.73, 3.086, 24.593], [0.467, 10.056, 18.932], [5.605, 3.641, 19.146], [9.231, 8.338, 24.594], [9.228, 9.773, 23.066], [0.533, 0.907, 20.459], [9.258, 10.005, 20.892], [2.222, 8.336, 24.596], [7.477, 7.189, 24.174], [7.477, 0.684, 22.585], [3.976, 0.684, 22.583], [2.227, 4.522, 23.073], [5.728, 8.337, 24.602], [9.228, 5.895, 24.543], [2.247, 2.064, 20.656], [5.911, 2.052, 20.404], [2.216, 7.35, 20.508], [5.644, 8.766, 19.249], [2.277, 8.795, 18.91], [7.557, 0.93, 20.552], [9.241, 7.332, 20.695], [7.481, 3.41, 22.778], [3.977, 5.935, 22.588], [0.48, 5.926, 22.59], [3.985, 10.07, 18.961], [0.479, 3.401, 22.78], [3.977, 7.186, 24.174], [5.724, 0.646, 24.54], [2.226, 9.771, 23.064], [7.429, 10.028, 19.105], [0.477, 8.65, 22.771], [2.23, 5.893, 24.544], [5.729, 4.526, 23.068], [6.205, 3.686, 17.204], [3.962, 0.924, 20.429], [9.157, 4.188, 17.209], [5.727, 9.774, 23.07], [9.231, 4.524, 23.072], [7.484, 6.173, 20.495], [5.734, 7.312, 20.687], [9.294, 4.802, 20.926], [2.243, 3.496, 19.108], [5.687, 10.036, 20.937], [2.225, 3.083, 24.601], [0.37, 7.501, 18.714], [3.978, 3.409, 22.783], [8.945, 9.632, 16.94], [0.515, 4.834, 19.013], [3.945, 6.203, 20.444], [3.969, 4.857, 18.914], [9.226, 0.643, 24.538], [3.978, 8.657, 22.785], [0.477, 0.677, 22.586], [2.25, 4.816, 20.903], [7.476, 4.647, 19.187], [7.476, 5.936, 22.59], [0.476, 2.266, 18.877], [9.282, 8.719, 19.209], [9.228, 3.085, 24.598], [5.726, 5.895, 24.542], [2.22, 8.978, 16.922], [7.478, 1.94, 24.167], [0.515, 6.216, 20.482], [7.476, 8.658, 22.783], [2.226, 0.641, 24.536], [3.976, 1.936, 24.169], [9.338, 3.575, 19.195], [2.228, 10.06, 20.86], [7.501, 7.514, 18.818], [8.026, 3.053, 16.141], [3.946, 2.408, 13.547], [5.602, 6.941, 13.261], [0.639, 0.795, 16.544], [2.35, 0.15, 13.696], [9.196, 3.78, 12.861], [3.978, 2.31, 18.816], [0.858, 5.694, 16.637], [7.678, 4.36, 14.898], [7.406, 0.109, 17.158], [6.869, 1.321, 15.83], [4.165, 2.902, 15.932], [5.998, 9.33, 17.088], [8.071, 1.816, 18.146], [9.173, 2.087, 20.656], [6.693, 6.166, 16.566], [4.059, 7.546, 18.772], [5.648, 4.803, 20.929], [3.826, 9.093, 15.012]]}, "structure_after_r2SCAN": {"cell_angstrom": [10.5, 10.5, 30.0], "elements": "O O O O O O Si O O O O Si O Si O O O O O O Si Si O O O Si O O Si Si O O Si O O O Si Si O O O Si O Si O Si O O O O O Si Si Si O O Si Si O Si O Si O Si O O O Si O O O Si O Hf Hf O O Hf O Hf Hf O O Hf O O Hf O O O O O Hf Hf Hf O O O O O O Hf O Hf O O O Hf O Hf O Hf Hf Hf O O Hf O O O O O O Hf O O O O O O O O Hf O O O Hf Hf O O Hf Hf O O Nb O O Ba O Ba O Ba O Nb O Ba O O O Ba O O Ba", "tags": "0111001010010010101010111001010000101100101101000110011100100100110111011222112211222222211111112221222212221112211111212111122211211221212221111111111111111111111", "positions_angstrom": [[5.513, 0.102, 5.711], [9.626, 0.558, 9.903], [3.259, 5.741, 12.96], [6.24, 7.125, 10.519], [1.048, 9.253, 6.475], [4.401, 6.578, 8.6], [4.309, 3.753, 9.792], [0.268, 1.223, 5.67], [5.902, 1.349, 12.656], [9.171, 1.807, 7.656], [7.974, 6.078, 5.542], [4.899, 2.688, 12.469], [6.774, 4.021, 6.52], [9.333, 6.546, 8.284], [8.213, 0.294, 12.06], [2.059, 8.61, 8.788], [9.806, 8.774, 11.213], [5.366, 3.629, 8.602], [9.339, 6.575, 9.901], [2.837, 3.448, 9.162], [5.126, 7.686, 9.512], [8.251, 4.642, 6.321], [4.73, 5.42, 15.106], [8.066, 7.222, 12.256], [5.608, 4.171, 12.81], [6.03, 10.327, 8.725], [4.247, 4.987, 6.557], [6.354, 0.225, 10.234], [10.263, 1.562, 8.809], [2.475, 8.393, 10.329], [8.074, 7.434, 7.729], [4.642, 2.486, 6.303], [9.298, 1.867, 6.036], [9.106, 3.44, 5.599], [0.192, 0.542, 12.36], [2.879, 0.58, 6.21], [6.632, 0.172, 11.826], [2.694, 5.549, 11.45], [4.71, 0.629, 8.185], [7.489, 8.835, 5.615], [1.93, 9.58, 11.212], [4.408, 0.924, 6.595], [2.071, 6.896, 10.81], [1.824, 0.394, 12.176], [7.22, 0.104, 7.672], [4.804, 5.427, 13.529], [5.75, 8.758, 8.488], [9.016, 5.047, 7.71], [2.831, 7.26, 6.654], [4.754, 2.646, 10.853], [10.394, 6.236, 12.339], [1.318, 0.357, 6.591], [1.547, 7.996, 7.381], [1.76, 2.993, 10.311], [1.663, 4.278, 11.331], [0.278, 2.875, 9.627], [7.268, 7.373, 6.296], [4.265, 6.544, 6.978], [6.2, 9.176, 12.351], [5.257, 3.793, 6.989], [1.049, 0.831, 8.127], [6.536, 7.588, 12.043], [5.643, 7.14, 6.335], [7.098, 10.354, 6.06], [4.051, 5.13, 10.624], [4.086, 8.464, 10.464], [0.276, 7.023, 7.664], [9.614, 10.363, 11.372], [10.015, 2.503, 14.615], [2.123, 1.667, 11.144], [8.124, 0.929, 5.398], [9.51, 7.178, 11.45], [2.714, 3.507, 16.664], [1.151, 2.064, 23.677], [1.152, 7.318, 23.675], [6.404, 3.217, 24.098], [1.108, 10.196, 18.454], [6.266, 3.759, 18.73], [9.906, 8.468, 24.1], [9.903, 9.903, 22.571], [1.165, 1.035, 19.971], [9.908, 10.123, 20.396], [2.897, 8.466, 24.101], [8.151, 7.32, 23.68], [8.151, 0.814, 22.09], [4.651, 0.814, 22.088], [2.902, 4.652, 22.578], [6.402, 8.468, 24.108], [9.902, 6.026, 24.048], [2.904, 2.166, 20.194], [6.603, 2.159, 19.923], [2.895, 7.469, 20.04], [6.313, 8.886, 18.743], [2.914, 8.931, 18.481], [8.222, 1.009, 20.076], [9.911, 7.457, 20.188], [8.155, 3.54, 22.284], [4.652, 6.065, 22.093], [1.155, 6.057, 22.096], [4.667, 10.202, 18.47], [1.153, 3.531, 22.286], [4.651, 7.316, 23.68], [6.399, 0.776, 24.045], [2.901, 9.901, 22.57], [8.087, 10.166, 18.565], [1.152, 8.781, 22.277], [2.904, 6.024, 24.05], [6.403, 4.657, 22.574], [6.828, 3.684, 16.788], [4.636, 1.03, 19.953], [9.802, 4.304, 16.695], [6.401, 9.905, 22.576], [9.906, 4.655, 22.577], [8.161, 6.307, 19.997], [6.403, 7.435, 20.179], [9.983, 4.931, 20.409], [2.895, 3.588, 18.676], [6.369, 10.148, 20.44], [2.9, 3.213, 24.106], [1.069, 7.638, 18.244], [4.652, 3.539, 22.289], [9.627, 9.665, 16.421], [1.211, 4.965, 18.476], [4.613, 6.332, 19.948], [4.642, 4.976, 18.428], [9.901, 0.774, 24.044], [4.653, 8.788, 22.291], [1.151, 0.807, 22.092], [2.915, 4.938, 20.414], [8.128, 4.776, 18.69], [8.151, 6.066, 22.096], [1.128, 2.404, 18.437], [9.961, 8.827, 18.691], [9.902, 3.216, 24.103], [6.4, 6.026, 24.048], [2.836, 9.188, 16.509], [8.152, 2.07, 23.673], [1.186, 6.334, 19.97], [8.151, 8.788, 22.289], [2.9, 0.771, 24.042], [4.651, 2.066, 23.674], [10.022, 3.724, 18.676], [2.897, 10.174, 20.356], [8.159, 7.626, 18.315], [8.645, 3.13, 15.692], [3.675, 2.636, 13.425], [5.627, 6.83, 13.14], [1.255, 0.937, 15.997], [2.558, 0.13, 13.546], [9.505, 3.85, 12.472], [4.65, 2.429, 18.395], [1.69, 5.603, 15.991], [8.07, 4.414, 14.485], [8.097, 0.153, 16.609], [7.562, 1.359, 15.275], [4.818, 2.666, 15.701], [6.643, 9.403, 16.57], [8.84, 1.882, 17.49], [9.787, 2.216, 20.116], [7.117, 6.194, 16.199], [4.721, 7.669, 18.267], [6.323, 4.937, 20.455], [4.376, 9.148, 14.73]]}, "run_times": ["melt and quench of 2 cells with the learned potential PET-MAD, 64 runs (163 atoms): 2,901 to 10,385 s each on 4 vCPUs (AMD EPYC, Intel Xeon).", "r²SCAN relaxation, 127 runs (163 atoms): 127 to 1,508 s each on 16 vCPUs (AMD EPYC, Intel Xeon).", "HSE06 single point, 4 runs (163 atoms): 476 to 915 s each on 16 vCPUs (AMD EPYC, Intel Xeon)."]}